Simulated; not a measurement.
{"formula": "Bi2Cu2InO4S2", "space_group": "I4/mmm", "property": "electric field gradients and quadrupole couplings", "method": {"name": "r²SCAN+rVV10", "program": "dft", "known_error": "In our tests on 74 crystals, 83 quadrupole couplings of various elements lay typically 10% from the measured ones, and within 25% four times in five, though small ones can be far off."}, "notes": ["The gradients are for atoms at rest. Vzz is the tensor's principal value of largest size. A coupling is the size of eQVzz/h, for the isotope's tabulated quadrupole moment Q (Stone, IAEA, INDC(NDS)-0833, 2021, and for Bi arXiv:2503.19488). The gradients are calculated with harder PAW data than usual, which can change the gradients at elements other than Bi by about a tenth.", "Spin–orbit coupling is left out, which can move the gradients at and beside Bi and In. In our tests it moved some heavy elements' by next to nothing, and Bi's in Bi₂Se₃ by over half.", "The remaining notes are on the crystal's structure and ground state.", "r²SCAN binds monovalent Cu in oxides too weakly against divalent Cu and the metal, by about 0.1 eV for each Cu atom in our test against measurement. So it makes Cu₂O unstable against CuO and Cu, though the real one is stable."], "caution": "Some of these results are doubtful; see the notes after them.", "values": {"sites": {"Bi": {"Vzz_1e21_V_per_m2": -29.0, "asymmetry": 0.0, "Vzz_axis": "along c", "isotope": "209Bi", "quadrupole_coupling_size_MHz": 296, "highest_NQR_line_MHz": 49.3}, "Cu": {"Vzz_1e21_V_per_m2": 3.13, "asymmetry": 0.0, "isotope": "63Cu", "quadrupole_coupling_size_MHz": 16.7, "highest_NQR_line_MHz": 8.34}, "In": {"Vzz_1e21_V_per_m2": -0.85, "asymmetry": 0.0, "isotope": "115In", "quadrupole_coupling_size_MHz": 15.9, "highest_NQR_line_MHz": 2.66}, "O": {"Vzz_1e21_V_per_m2": -3.77, "asymmetry": 0.7, "isotope": "17O", "quadrupole_coupling_size_MHz": 2.33, "highest_NQR_line_MHz": 0.648}, "S": {"Vzz_1e21_V_per_m2": -3.85, "asymmetry": 0.0, "isotope": "33S", "quadrupole_coupling_size_MHz": 6.45, "highest_NQR_line_MHz": 3.23}}}, "structure": {"cell": {"a": 3.776, "c": 23.642}, "sites": [["Bi", "4e", 0, 0, 0.3958], ["Cu", "4d", 0, 0.5, 0.25], ["In", "2a", 0, 0, 0], ["O", "8g", 0, 0.5, 0.0557], ["S", "4e", 0, 0, 0.1922]], "relaxed_in": "r²SCAN+rVV10", "starting_structure": "a calculated one from the Alexandria database"}, "ground_state": {"method": "r²SCAN+rVV10", "program": "dft", "energy_above_hull_meV_per_atom": 34, "magnetic_order": "none"}, "notes_on_the_results": {"notes": ["By Löwdin's projections, Bi's p orbital along the axis of Vzz holds 0.70 electrons, and the two across it 0.56 each on average. These counts move charge from anions to cations, so they compare only between sites with like neighbours, and to about 0.03 electron. In our tests an imbalance of under 0.2 electron followed the gradient poorly.", "At Cu, In, O and S, a coarser mesh of k-points may change the gradient by up to a quarter, or by 0.04 × 10²¹ V/m² where it is small.", "The remaining notes are on the crystal's structure and ground state.", "The ground state's Fermi level lies about 0.3 eV below a gap of about 1.1 eV, with 1 hole between them for every 11 atoms."]}, "run_times": {"this_property": ["r²SCAN+rVV10 single point with electric field gradients, 2 runs (11 atoms, 800 eV cutoff): 18 s (675 k-points) and 30 s (1,152 k-points) on 16 vCPUs (AMD EPYC).", "r²SCAN+rVV10 single point (11 atoms, 675 k-points): 11 s on 16 vCPUs (AMD EPYC).", "Together these used 16 vCPU-minutes."]}}